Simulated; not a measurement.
{"formula": "CaLaPd4Ge2", "space_group": "P-6m2", "property": "plasma frequency and Fermi velocity", "method": {"name": "r²SCAN", "program": "The DFT code and BoltzTraP2 26.3.1", "known_error": "In our tests on 28 metals, its plasma frequencies missed the measured ones by 13% in the median and were mostly too high, most of all in the magnets Fe and FeSn, at 1.7 and 2.6 times the measured."}, "notes": ["BoltzTraP2 interpolated the bands from 728 irreducible k-points. The sums over the Fermi surface are at 300 K, without spin–orbit coupling. The plasma frequency is Drude's, unscreened. All electrons are taken to have one mean free path λ, which isn't calculated. Correlations that make electrons heavier are left out."], "structure": {"cell": {"a": 4.372, "c": 9.717}, "sites": [["Ca", "1a", 0, 0, 0], ["La", "1d", "1/3", "2/3", 0.5], ["Pd", "2g", 0, 0, 0.3066], ["Pd", "2h", "1/3", "2/3", 0.1845], ["Ge", "2i", "2/3", "1/3", 0.2451]], "relaxed_in": "r²SCAN", "starting_structure": "a calculated one from the Open Quantum Materials Database"}, "values": {"plasma_frequency_eV": 5.48, "rms_fermi_velocity_1e5_m_per_s": 6.61, "resistivity_times_mean_free_path_1e-16_ohm_m2": 11.8, "lowest_plasma_frequency_eV": 2.35, "highest_plasma_frequency_eV": 6.51, "resistivity_times_mean_free_path_along_best_axis_1e-16_ohm_m2": 8.65, "resistivity_times_mean_free_path_along_worst_axis_1e-16_ohm_m2": 45.1}, "ground_state": {"method": "r²SCAN", "program": "dft", "energy_above_hull_meV_per_atom": 94, "magnetic_order": "none"}, "notes_on_the_results": {"notes": ["The plasma frequency is 6.51 eV in the ab plane and 2.35 along c, with a root mean square of 5.48. On their own k-mesh, these sums have 0.53 states per eV and atom at the Fermi level.", "The resistivity times λ is 8.65 × 10⁻¹⁶ Ω m² in the ab plane and 45.1 along c, with a harmonic mean of 11.8."]}, "run_times": {"this_property": ["r²SCAN single point with band energies, 2 runs (8 atoms, 324 k-points): 26 s (bands at 108 k-points) and 45 s (bands at 48 k-points) on 4 vCPUs (Intel Xeon).", "r²SCAN single point with band energies, 5 runs (8 atoms, 324 k-points): from 14 s (bands at 288 k-points) to 28 s (bands at 320 k-points) on 16 vCPUs, summing to 1.7 min.", "BoltzTraP2, band interpolation and Boltzmann transport, 4 runs (8 atoms): from 8 s (6 bands, 48 irreducible k-points) to 16 s (7 bands, 728 irreducible k-points) on 4 vCPUs (AMD EPYC), summing to 45 s.", "Together these used 35 vCPU-minutes."]}}